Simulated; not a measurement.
{"formula": "CsGeBr3", "space_group": "R3m", "property": "relaxed structure and ground state", "method": {"name": "r²SCAN+rVV10", "program": "dft", "in_general": "The crystal is relaxed with density functional theory in a plane-wave PAW code, using r²SCAN+rVV10, with spin. That is r²SCAN, a meta-GGA functional, with the nonlocal rVV10 term for dispersion forces. DFT starts from a learned potential's guess (PET-MAD or PET-OMat) where that lies near the starting structure, and from the starting structure too where the guess goes far. A few collinear magnetic orders are tried wherever a moment survives, and the relaxation keeps the starting symmetry unless such an order lowers it. All this is at 0 K, for perfectly ordered crystals, without zero-point energy, spin–orbit coupling or a Hubbard U."}, "structure": {"cell": {"a": 7.827, "c": 9.849}, "sites": [["Cs", "3a", 0, 0, 0], ["Ge", "3a", 0, 0, 0.4767], ["Br", "9b", 0.1606, 0.8394, 0.3423]], "relaxed_in": "r²SCAN+rVV10", "starting_structure": "a calculated one from the Materials Project", "before_relaxation": {"space_group": "R3m", "cell": {"a": 7.939, "c": 10.005}, "sites": [["Cs", "3a", 0, 0, 0], ["Ge", "3a", 0, 0, 0.4758], ["Br", "9b", 0.1589, 0.8411, 0.3452]]}}, "values": {"volume_Å3_per_atom": 34.84, "density_g_per_cm3": 4.24, "formation_energy_eV_per_atom": -1.241, "cohesive_energy_eV_per_atom": 3.1, "band_gap_eV": 1.2, "least_direct_gap_eV": 1.2, "magnetic_order": "none"}, "notes_on_the_results": {"notes": ["Relaxed CsGeBr₃: space group R3m, 5 atoms in the primitive cell, 34.84 Å³ per atom, 4.24 g/cm³", "Neighbours: Cs has 12 Br (6 at 3.92, 3 at 3.96 and 3 at 4.01 Å) [CsBr₁₂ cuboctahedron]. Ge has 6 Br (3 at 2.55 and 3 at 3.05 Å). Br has 2 Ge at 2.55 and 3.05 Å (171° apart) and 4 Cs (2 at 3.92, 1 at 3.96 and 1 at 4.01 Å).", "Formation energy: −1.241 eV per atom, from bcc Cs (space group Im-3m), Ge (space group Fd-3m) and solid Br₂ (space group Cmce).", "Magnetism: no moments survive from a start with parallel spins.", "Band gap (r²SCAN+rVV10): 1.20 eV, direct, at the zone-boundary point k = (0, 0, 1.5). Here k is in the reciprocal axes of the conventional cell."]}, "run_times": {"this_calculation": ["r²SCAN+rVV10 single point, 2 runs (5 atoms): 8 s (54 k-points, spin-polarised) and 8 s (256 k-points) on 4 vCPUs (AMD EPYC).", "r²SCAN+rVV10 relaxation (5 atoms, 54 k-points, 8 steps): 13 s on 4 vCPUs (AMD EPYC).", "r²SCAN+rVV10 single point with band energies, 2 runs (5 atoms, 54 k-points): 4 s (bands at 17 k-points) and 11 s (bands at 69 k-points) on 4 vCPUs (AMD EPYC).", "Together these used 2.9 vCPU-minutes."]}}